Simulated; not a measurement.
{"property": "XPS core-level shifts at a defect", "host": "zinc-blende GaAs", "formula": "GaAs", "space_group": "F-43m", "defect": "a vacancy of As next to an interstitial H", "symbol": "v_As–H_i(0)", "charge": 0, "series": ["Core-level shifts of the host's atoms around an interstitial guest next to a vacancy of As in zinc-blende GaAs"], "method": "Every value is calculated by DFT, and not measured, in the plane-wave PAW program VASP 6.6.1. The cell has 216 sites, on a lattice from r²SCAN in our DFT code, with one mean-value k-point, a cutoff of 410 eV, a finer grid for the density than usual and the PAW files As_GW, Ga_GW and H. The Ga that gets a hole has Ga_d_GW instead, whose d shell is in the valence, both with the hole and without, but not in the relaxation or the table of atoms. The start is the lowest state of this charge in an earlier search of many sites, shapes and spins, in r²SCAN and HSE06. Its relaxation is in the meta-GGA r²SCAN, as a closed shell. That state's bonds, charges and core levels are used to choose at most three atoms, within 5.5 Å of the defect. On that structure, r²SCAN, the screened hybrid HSE06 and the GGA PBEsol give each one's binding energy as the difference of two total energies (ΔSCF), without and with a whole core hole. Its electron leaves the cell, the valence electrons relax, and the atoms and the other core electrons are held. The hole has no spin, and there is no spin–orbit coupling. Such an energy holds a constant of the PAW file, so only its shift is given, from a reference in the same supercell. Our own code aligns each cell with the perfect one by its far atoms' core levels, and takes out the potential of a charged defect's images, as Kumagai and Oba's point charges (Phys. Rev. B 89, 195205) in the crystal's calculated static permittivity. Bader charges are from critic2, with the smooth valence density summed in the whole density's basins, so they can differ from all-electron ones. The warm-ups start from neutral atoms' density, which in a charged cell draws a harmless warning from VASP's mixer (BRMIX).", "definitions": "A positive shift is to a higher binding energy. It's that between two peaks of one sample, with one Fermi level, in the limit of few defects. A defect that moves the Fermi level also moves all the peaks together, which isn't counted. A charged defect's own potential is counted, with no screening by free carriers or by a nearby defect of the other sign. The initial-state part is from the Kohn–Sham core level in the ground state, and the screening part is the rest, which is negative where the electrons screen the hole better than at the reference. The final state is the one that an SCF with a closed shell reached, and there are no satellites, widths or intensities. Few atoms lie beside a dilute defect, so a shift doesn't show that its peak could be seen. A small v is a vacancy.", "lab_check": "This method missed its lab check, whose mark was a mean miss of 25%. On 36 shifts of a host's atom with one or two known bonds changed, r²SCAN's mean miss was 0.63 eV, or 56% of the measured shifts' mean size (59% in HSE06 and 52% in PBEsol). Of the 34 that were measured at 0.3 eV or more, it gave 33 the right sign and 1 almost no shift, but it gave the smaller shift of Si–H in silicon the wrong sign. All are lines of O, C, Si, Ge or As, so no metal's line was checked, and none was measured at a lone defect in a bulk crystal. They are of the same bond at a surface, at an interface or in a film, where its strain, screening and charge differ. Our shift was too large in 13 of the 14 where our defect was charged (mostly O–H), and too small in 15 of the 22 where it was neutral. On 6 shifts between two forms of a guest, mostly in heavily doped or implanted samples, r²SCAN's mean miss was 2.55 eV (89%), with every sign right. Most of that miss is from two shifts in SiO₂ between forms of opposite charge, which it made about 2.5 times too large.", "known_error": "In our tests in r²SCAN, a cell about twice as large moved 35 shifts at 16 charged defects by a mean 0.02 eV (1.5% of their mean size) and at most 0.08, and 12 shifts at 6 neutral ones by a mean 0.04 eV (6%) and at most 0.15, at a deep defect in silicon. A cutoff of 600 eV with harder PAW files for the light elements moved 20 shifts by a mean 0.01 eV (0.7%). Like atoms' core levels in the perfect cells differ by up to 0.04 eV, and mostly by under 0.01, so a shift of under 0.1 eV means little. Searching 61 defects again, with three times the random moves, found a lower state at 7 of their 183 stable charges (4%).", "notes": ["Any electrons in the empty site are counted in its neighbours' Bader charges, and can be shared out unevenly among like atoms, so only their sum is reliable.", "H has no core level.", "With one k-point, atoms that should be alike beside a deep defect in silicon can differ in their places and shifts, and the most shifted of them is the one given. This host's narrow gap probably gives it the same error.", "This PAW file for As freezes the shallow 3d shell that holds the hole, which can put its shifts off, above all beside O or F. "], "lines": [{"line": "Ga 2p", "atom": "Ga3", "which": "the Ga whose bonds the defect changes most, or one of several such, which is on or near a site of its own, 2.0 Å from the nearest part of the defect", "neighbours_in_r²SCAN": "3 As at 2.49 to 2.69 Å and 1 Ga at 2.79 Å", "Bader_charge_in_r²SCAN_e": 0.49, "against": "the line of Ga in the perfect crystal", "shift_eV": {"r²SCAN": -0.22, "HSE06": -0.18, "PBEsol": -0.21}, "agreement_between_methods": "The three methods agree on the sign. They span 0.04 eV, or 20% of their mean size.", "parts_in_r²SCAN_eV": {"initial_state": -0.11, "screening": -0.11}, "alignment_and_images_included_in_r²SCAN_eV": -0.04, "reference_sites_in_r²SCAN": [{"neighbours": "4 As at 2.45 Å", "Bader_charge_e": 0.67}]}, {"line": "As 3d", "atom": "As16", "which": "of the As at and around the defect, the one with the largest initial-state shift, which is on or near a site of its own, 4.0 Å from the nearest part of the defect", "neighbours_in_r²SCAN": "4 Ga at 2.41 to 2.49 Å", "Bader_charge_in_r²SCAN_e": -0.66, "against": "the line of As in the perfect crystal", "shift_eV": {"r²SCAN": 0.19, "HSE06": 0.2, "PBEsol": 0.15}, "agreement_between_methods": "The three methods agree on the sign. They span 0.05 eV, or 28% of their mean size.", "parts_in_r²SCAN_eV": {"initial_state": 0.22, "screening": -0.03}, "alignment_and_images_included_in_r²SCAN_eV": -0.04, "reference_sites_in_r²SCAN": [{"neighbours": "4 Ga at 2.45 Å", "Bader_charge_e": -0.67}]}, {"line": "Ga 2p", "atom": "Ga5", "which": "of the Ga at and around the defect, the one with the largest initial-state shift, which is on or near a site of its own, 2.9 Å from the nearest part of the defect", "neighbours_in_r²SCAN": "3 As at 2.40 to 2.41 Å", "Bader_charge_in_r²SCAN_e": 0.62, "against": "the line of Ga in the perfect crystal", "shift_eV": {"r²SCAN": 0.46, "HSE06": 0.58, "PBEsol": 0.36}, "agreement_between_methods": "The three methods agree on the sign. They span 0.22 eV, or 47% of their mean size.", "parts_in_r²SCAN_eV": {"initial_state": 0.6, "screening": -0.14}, "alignment_and_images_included_in_r²SCAN_eV": -0.04, "reference_sites_in_r²SCAN": [{"neighbours": "4 As at 2.45 Å", "Bader_charge_e": 0.67}]}], "structure_in_r²SCAN": {"shape": "One H lies between the sites, with 1 Ga at 1.57 Å. A 4-fold site of As is empty, 1.01 Å from the H. Of the host's other atoms, these have drawn together: Ga–Ga from 4.01 to 2.79 Å.", "largest_force_eV_per_Å": 0.03, "triplet_above_the_closed_shell_at_this_structure_and_k_point_eV": 1.44, "primitive_cell_Å": ["2.8340 -2.8341 0.0000", "-2.8340 0.0000 -2.8340", "2.8340 2.8341 0.0000"], "supercell_matrix": [[3, 6, 3], [3, 0, 3], [3, 0, -3]], "nearest_image_Å": 17}, "run_times": ["r²SCAN relaxation in VASP, with core levels and a triplet's single point (216 atoms): 1,796 s on 16 vCPUs (AMD EPYC).", "r²SCAN relaxation of the perfect cell in VASP, with core levels (216 atoms): 655 s on 16 vCPUs (AMD EPYC).", "r²SCAN single point in VASP, and its Bader charges in critic2, 2 runs (216 atoms): 976 to 1,105 s each on 16 vCPUs (AMD EPYC, Intel Xeon).", "r²SCAN single points without a core hole and with each, in VASP, from a semilocal warm-up, 5 runs (216 atoms): 581 to 1,392 s each on 16 vCPUs (AMD EPYC, Intel Xeon).", "HSE06 single point without a core hole, in VASP, from a semilocal warm-up, 5 runs (216 atoms): 1,531 to 2,884 s each on 16 vCPUs (AMD EPYC, Intel Xeon).", "HSE06 single point with a core hole, in VASP, from a semilocal warm-up, 5 runs (216 atoms): 1,613 to 2,904 s each on 16 vCPUs (AMD EPYC, Intel Xeon).", "PBEsol single points without a core hole and with each, in VASP, from a semilocal warm-up, 5 runs (216 atoms): 301 to 630 s each on 16 vCPUs (AMD EPYC).", "PBEsol single point without a core hole, in VASP, from a semilocal warm-up (216 atoms): 140 s on 16 vCPUs (Intel Xeon)."]}